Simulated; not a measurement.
{"material": "amorphous SiO₂/largely crystalline HfO₂ with an oxide layer of 50% Bi and 50% Ge", "family": "dipole layers between amorphous silica and largely crystalline hafnia", "design": {"dopant": "Ge", "codopant": "Bi", "share": 50}, "added_cations_1e14_per_cm2": {"Bi": 3.63, "Ge": 3.63}, "method": "Learned potentials made this structure. NEP89 quenched the two films, and PET-MAD relaxed them, and then, with every mass set to 25 u, melted the middle of the stack at 5000 K, held it at 3200 K for 4.5 ps, cooled it to 1400 K in 9 ps and then to 100 K, and relaxed it. r²SCAN at 500 eV (PAW, Γ point, dipole correction) then relaxed it for up to 12 steps, towards 0.12 eV/Å. Atoms tagged 0 stayed where the potentials put them, and those tagged 2 moved as one body. The undoped stacks' and crystalline oxides' values were calculated beforehand in the DFT code, with the same PAW files. A threshold shift is the vacuum step of a blank, which is the same stack with a layer of HfO₂, less this stack's.", "check_against_measurements": "This method missed its check: for six elements, differences between mean shifts were 0.32 V off, where 0.25 was allowed and predicting no change gives 0.44. That supports a large change's direction, and not its size. The other quantities are unchecked. No measured shift was compared for Bi. No measured shift was compared for Ge.", "limits": "There is no silicon channel, gate metal or fixed charge, and the layer was put at the interface by hand. The potentials have no explicit long-range electrostatics. PET-MAD's energies favour large dipoles more than r²SCAN's do, so it probably exaggerates differences between layers. The slab's free faces can set its gap. The melt's height is fixed by an assumed volume for each oxide, which the added thickness mostly repeats.", "note": "This is one small glass. Its step scatters from glass to glass by 0.6 to 1.2 V, depending on the layer, so only the mean of many is a prediction. A state's shares are as the DFT code divides it among the atoms, and another division would give other shares.", "zero_of_the_shifts": "The blank only adds HfO₂ to HfO₂, which should shift nothing, yet its vacuum step lies 0.26 ± 0.05 V from that of the stack with no layer, for an unknown cause. So the zero of these shifts is unsure by about that much, and those from the blank were mostly more negative than the measured ones.", "threshold_shift_of_all_cells_V": {"mean": -0.493, "standard_error": 0.067, "cells": 128, "mean_from_the_stack_with_no_layer": -0.228}, "r2SCAN": {"vacuum_step_hafnia_less_silica_eV": -1.698, "slab_gap_eV": 4.092, "highest_filled_state_shares": {"O": 0.84, "Si": 0.0, "Hf": 0.02, "Bi": 0.12, "Ge": 0.02}, "lowest_empty_state_shares": {"O": 0.46, "Si": 0.0, "Hf": 0.26, "Bi": 0.27, "Ge": 0.01}, "threshold_shift_V": -0.127, "largest_force_left_eV_per_angstrom": 0.084, "dopants": {"Bi": {"effective_coordination_number": 4.06, "oxygen_bond_angstrom": 2.191, "share_of_its_oxygens_on_Si": 0.18, "share_of_its_oxygens_on_Hf": 0.76}, "Ge": {"effective_coordination_number": 3.97, "oxygen_bond_angstrom": 1.756, "share_of_its_oxygens_on_Si": 0.33, "share_of_its_oxygens_on_Hf": 0.47}}, "Si_O_Si_bridges": 42, "oxygens_on_one_Si": 12, "O_O_bonds": 0}, "structure_from_the_learned_potentials": {"cell_angstrom": [10.5, 10.5, 29.0], "elements": "O Si O O O O O O Si Si O O O Si O O O Si O O Si O O O Si Si O Si Si Si Si O O O O O O Si Si O Si O Si O O O O O Si Si O O O Si O O O Si O O Si O Si O O Si Si O O O O O Hf O O O Hf O O O O O O O O O Hf O Hf O O O O O O O Hf O O O O O Hf O Hf O O O Hf O Hf Hf Hf O O O Hf O Hf Hf O O O Hf Hf O Hf O Hf O O Hf O O O Hf O Hf Hf Hf O Hf O O Bi O Bi O Ge Ge O O O O Bi O Ge O O O O Bi O O O Ge", "tags": "1100001100011111010100011011000110001000100101011100010010010101011010002121112222112222121221221112211112122222121211112112212221221111121221111111111111111111111111", "positions_angstrom": [[9.395, 5.702, 12.171], [0.904, 0.981, 9.16], [7.84, 9.416, 5.507], [8.157, 5.403, 7.296], [1.144, 0.239, 5.754], [3.814, 4.537, 5.494], [6.926, 9.216, 10.265], [6.518, 1.014, 9.62], [5.002, 1.686, 6.029], [2.759, 5.348, 6.457], [5.724, 2.92, 5.284], [2.916, 2.453, 11.326], [4.418, 9.806, 9.701], [1.344, 2.524, 11.623], [6.963, 4.884, 11.535], [4.394, 4.471, 11.93], [7.448, 3.324, 8.805], [8.338, 5.552, 10.982], [1.737, 1.59, 7.876], [0.325, 3.741, 18.312], [8.158, 5.497, 5.669], [0.932, 2.723, 5.556], [3.029, 6.828, 5.876], [9.156, 4.881, 9.755], [8.216, 8.504, 10.898], [9.995, 9.21, 8.559], [9.622, 8.79, 10.094], [10.156, 4.524, 12.937], [6.322, 9.556, 6.073], [4.019, 7.942, 6.491], [8.679, 4.283, 8.347], [5.268, 5.838, 9.832], [7.866, 6.99, 10.519], [1.177, 5.092, 6.356], [6.14, 9.698, 7.691], [0.122, 8.522, 5.511], [1.352, 0.692, 18.251], [4.744, 5.787, 8.353], [5.435, 4.437, 5.738], [9.903, 0.354, 8.609], [5.479, 5.548, 11.404], [5.652, 0.36, 5.413], [0.051, 3.935, 6.134], [0.563, 2.14, 10.245], [9.838, 3.474, 7.528], [4.96, 3.118, 9.783], [8.956, 8.503, 7.547], [1.876, 10.429, 10.026], [1.339, 9.808, 17.329], [6.128, 2.405, 8.923], [4.578, 7.365, 7.928], [5.369, 8.294, 5.659], [9.338, 4.465, 5.18], [3.187, 9.762, 10.792], [8.583, 6.984, 5.269], [2.973, 9.179, 6.4], [0.957, 4.028, 12.099], [1.333, 9.26, 6.358], [5.412, 1.902, 7.575], [10.377, 9.125, 17.664], [9.041, 8.372, 5.925], [2.886, 8.239, 11.366], [1.845, 1.586, 6.256], [3.663, 0.004, 12.144], [5.596, 4.886, 7.3], [4.434, 2.968, 11.314], [5.967, 10.029, 9.27], [3.397, 1.702, 5.847], [8.915, 0.496, 13.674], [3.217, 5.222, 8.04], [0.969, 8.95, 7.914], [6.674, 5.241, 5.039], [6.54, 7.74, 23.534], [4.077, 0.696, 18.257], [10.497, 6.002, 23.908], [6.779, 6.799, 16.288], [4.985, 7.597, 16.142], [9.702, 5.947, 16.732], [2.438, 9.498, 23.955], [5.243, 9.49, 23.904], [2.757, 4.243, 22.131], [0.038, 4.254, 21.944], [1.753, 4.734, 16.118], [9.017, 0.936, 18.141], [2.439, 5.992, 23.949], [8.013, 0.744, 22.143], [6.539, 0.741, 23.531], [7.685, 9.494, 23.961], [0.85, 4.571, 19.956], [0.044, 0.745, 21.947], [1.903, 10.32, 15.905], [10.489, 2.505, 23.898], [2.763, 0.743, 22.14], [6.698, 9.815, 18.844], [5.294, 7.735, 21.946], [8.016, 7.748, 22.15], [0.05, 0.715, 19.858], [4.294, 9.376, 20.305], [4.614, 7.45, 18.225], [5.286, 4.24, 21.938], [2.433, 2.497, 23.95], [8.389, 7.692, 18.533], [5.379, 0.72, 19.753], [9.252, 9.577, 20.304], [3.798, 0.456, 16.226], [0.046, 7.759, 21.955], [1.299, 2.367, 20.22], [8.01, 4.249, 22.138], [3.877, 5.992, 22.421], [7.68, 2.494, 23.949], [9.128, 5.998, 22.434], [1.289, 4.246, 23.528], [2.742, 2.26, 18.803], [5.292, 0.736, 21.943], [1.277, 9.256, 20.055], [5.242, 5.986, 23.9], [2.848, 8.084, 19.551], [6.578, 2.168, 19.094], [10.218, 7.806, 19.774], [4.476, 5.37, 18.649], [5.238, 2.493, 23.897], [1.394, 6.597, 19.49], [2.824, 4.275, 19.05], [1.295, 7.748, 23.538], [1.29, 0.747, 23.532], [3.947, 6.379, 20.301], [3.879, 9.493, 22.426], [7.685, 5.991, 23.959], [9.123, 2.498, 22.424], [4.324, 5.495, 16.596], [10.495, 9.506, 23.919], [3.874, 2.494, 22.42], [2.444, 8.67, 17.68], [10.348, 2.306, 15.474], [5.181, 9.527, 16.304], [10.397, 4.071, 16.42], [3.303, 2.51, 16.77], [6.535, 4.242, 23.526], [8.33, 9.564, 17.581], [9.132, 9.498, 22.438], [2.764, 7.746, 22.143], [7.928, 5.903, 17.587], [9.184, 2.38, 20.218], [9.583, 5.911, 20.267], [6.187, 7.847, 19.853], [2.27, 6.292, 13.345], [1.064, 6.886, 15.03], [9.202, 3.211, 13.123], [10.011, 1.814, 13.849], [8.989, 9.274, 14.009], [5.524, 2.146, 12.143], [6.435, 5.492, 18.967], [4.498, 1.328, 14.641], [4.023, 7.972, 14.406], [5.471, 0.35, 13.092], [4.074, 2.227, 20.285], [3.519, 7.389, 12.8], [10.45, 8.392, 14.025], [5.141, 6.862, 12.275], [0.944, 1.528, 12.861], [8.337, 3.775, 17.535], [3.474, 3.99, 15.298], [8.182, 8.756, 12.506], [10.433, 5.112, 14.413], [8.222, 9.302, 15.629], [8.222, 2.462, 18.718]]}, "structure_after_r2SCAN": {"cell_angstrom": [10.5, 10.5, 29.0], "elements": "O Si O O O O O O Si Si O O O Si O O O Si O O Si O O O Si Si O Si Si Si Si O O O O O O Si Si O Si O Si O O O O O Si Si O O O Si O O O Si O O Si O Si O O Si Si O O O O O Hf O O O Hf O O O O O O O O O Hf O Hf O O O O O O O Hf O O O O O Hf O Hf O O O Hf O Hf Hf Hf O O O Hf O Hf Hf O O O Hf Hf O Hf O Hf O O Hf O O O Hf O Hf Hf Hf O Hf O O Bi O Bi O Ge Ge O O O O Bi O Ge O O O O Bi O O O Ge", "tags": "1100001100011111010100011011000110001000100101011100010010010101011010002121112222112222121221221112211112122222121211112112212221221111121221111111111111111111111111", "positions_angstrom": [[9.434, 5.825, 12.116], [0.885, 1.006, 9.145], [7.84, 9.416, 5.507], [8.157, 5.403, 7.296], [1.144, 0.239, 5.754], [3.814, 4.537, 5.494], [6.899, 9.26, 10.28], [6.469, 1.043, 9.64], [5.002, 1.686, 6.029], [2.759, 5.348, 6.457], [5.724, 2.92, 5.284], [2.955, 2.556, 11.164], [4.388, 9.848, 9.622], [1.396, 2.658, 11.486], [7.004, 4.944, 11.549], [4.419, 4.571, 11.878], [7.448, 3.324, 8.805], [8.361, 5.61, 10.951], [1.737, 1.59, 7.876], [0.666, 3.823, 18.114], [8.158, 5.497, 5.669], [0.932, 2.723, 5.556], [3.029, 6.828, 5.876], [9.163, 4.892, 9.746], [8.204, 8.524, 10.862], [9.995, 9.21, 8.559], [9.621, 8.806, 10.091], [10.253, 4.641, 12.814], [6.322, 9.556, 6.073], [4.019, 7.942, 6.491], [8.679, 4.283, 8.347], [5.327, 5.885, 9.807], [7.85, 7.022, 10.443], [1.177, 5.092, 6.356], [6.14, 9.698, 7.691], [0.122, 8.522, 5.511], [1.682, 0.837, 18.027], [4.744, 5.787, 8.353], [5.435, 4.437, 5.738], [9.903, 0.354, 8.609], [5.537, 5.627, 11.376], [5.652, 0.36, 5.413], [0.051, 3.935, 6.134], [0.547, 2.211, 10.174], [9.838, 3.474, 7.528], [4.97, 3.234, 9.688], [8.956, 8.503, 7.547], [1.852, 10.475, 10.03], [1.645, 9.964, 17.09], [6.123, 2.43, 8.904], [4.578, 7.365, 7.928], [5.369, 8.294, 5.659], [9.338, 4.465, 5.18], [3.195, 9.837, 10.747], [8.583, 6.984, 5.269], [2.973, 9.179, 6.4], [1.016, 4.18, 11.908], [1.333, 9.26, 6.358], [5.412, 1.902, 7.575], [10.708, 9.249, 17.443], [9.041, 8.372, 5.925], [2.932, 8.315, 11.322], [1.845, 1.586, 6.256], [3.734, 0.102, 12.065], [5.596, 4.886, 7.3], [4.46, 3.086, 11.216], [5.948, 10.055, 9.252], [3.397, 1.702, 5.847], [9.08, 0.557, 13.43], [3.217, 5.222, 8.04], [0.969, 8.95, 7.914], [6.674, 5.241, 5.039], [6.922, 7.865, 23.317], [4.424, 0.828, 18.054], [10.878, 6.126, 23.69], [7.084, 6.931, 16.05], [5.278, 7.733, 15.907], [10.031, 6.059, 16.572], [2.82, 9.623, 23.738], [5.625, 9.614, 23.687], [3.139, 4.367, 21.914], [0.419, 4.378, 21.727], [2.007, 4.779, 15.902], [9.364, 1.068, 17.959], [2.821, 6.117, 23.732], [8.394, 0.868, 21.926], [6.92, 0.866, 23.314], [8.066, 9.619, 23.744], [1.204, 4.682, 19.734], [0.425, 0.87, 21.73], [2.179, 10.489, 15.663], [10.87, 2.63, 23.681], [3.144, 0.868, 21.922], [7.027, 9.939, 18.669], [5.675, 7.86, 21.729], [8.397, 7.872, 21.933], [0.409, 0.85, 19.642], [4.655, 9.488, 20.082], [4.892, 7.567, 17.966], [5.668, 4.364, 21.721], [2.814, 2.622, 23.732], [8.727, 7.806, 18.314], [5.72, 0.857, 19.54], [9.612, 9.697, 20.08], [4.104, 0.549, 16.033], [0.427, 7.884, 21.738], [1.661, 2.493, 20.025], [8.391, 4.374, 21.921], [4.259, 6.117, 22.204], [8.062, 2.619, 23.732], [9.509, 6.122, 22.217], [1.671, 4.371, 23.31], [3.085, 2.389, 18.585], [5.674, 0.861, 21.726], [1.631, 9.39, 19.831], [5.624, 6.11, 23.682], [3.184, 8.217, 19.309], [6.93, 2.278, 18.874], [10.57, 7.922, 19.544], [4.787, 5.499, 18.379], [5.62, 2.618, 23.68], [1.753, 6.729, 19.234], [3.161, 4.409, 18.836], [1.677, 7.872, 23.32], [1.671, 0.871, 23.315], [4.338, 6.521, 20.068], [4.26, 9.618, 22.209], [8.066, 6.115, 23.742], [9.504, 2.623, 22.207], [4.612, 5.619, 16.329], [10.876, 9.63, 23.701], [4.255, 2.618, 22.203], [2.793, 8.869, 17.452], [10.448, 2.368, 15.331], [5.518, 9.641, 16.126], [10.647, 4.142, 16.236], [3.654, 2.63, 16.563], [6.917, 4.367, 23.309], [8.655, 9.703, 17.425], [9.513, 9.623, 22.221], [3.145, 7.87, 21.926], [8.227, 6.05, 17.36], [9.537, 2.53, 20.02], [9.95, 6.036, 20.051], [6.467, 7.957, 19.629], [2.459, 6.346, 13.31], [1.213, 6.988, 14.956], [9.306, 3.318, 12.996], [10.115, 1.911, 13.7], [9.166, 9.348, 13.853], [5.571, 2.286, 12.024], [6.736, 5.558, 18.688], [4.842, 1.412, 14.479], [4.145, 8.192, 14.286], [5.637, 0.428, 12.841], [4.426, 2.364, 20.073], [3.62, 7.509, 12.736], [10.641, 8.484, 13.865], [5.24, 6.96, 12.23], [1.082, 1.697, 12.765], [8.66, 3.907, 17.341], [3.738, 4.106, 15.058], [8.221, 8.75, 12.473], [10.6, 5.198, 14.282], [8.473, 9.442, 15.491], [8.574, 2.594, 18.525]]}, "run_times": ["melt and quench of 2 cells with the learned potential PET-MAD, 64 runs (166 atoms): 2,166 to 7,622 s each on 4 vCPUs (AMD EPYC, Intel Xeon).", "r²SCAN relaxation, 128 runs (166 atoms): 136 to 1,329 s each on 16 vCPUs (AMD EPYC, Intel Xeon).", "HSE06 single point, 4 runs (166 atoms): 404 to 640 s each on 16 vCPUs (AMD EPYC, Intel Xeon)."]}